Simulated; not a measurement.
{"title": "Sb in place of P, by its depth in H-covered InP(001)-2×2", "sort": "surface segregation", "process": "epitaxy on InP from the vapour, or its doping, pretreatment or contamination", "equation": "Sb (deep) + P (shallow) → Sb (shallow) + P (deep)", "surface": "H-covered InP(001)-2×2: rows of P dimers. One atom of each dimer bears H.", "series": [{"series": "surface segregation, as the dopant changes (its sublattice: anion sites; crystal: InP; face: (001)-2×2; cover: H)", "what_changes": "the dopant", "here": "Sb"}, {"series": "surface segregation, as the crystal changes (dopant: Sb; its sublattice: anion sites; face: (001)-2×2; cover: H)", "what_changes": "the crystal", "here": "InP"}], "method": {"slab": "The slab has 15 atomic layers, and was built at the bulk's r²SCAN+rVV10 lattice constants. Its lowest two layers are held, as is the underside's ending of H on three dangling bonds in four. The top's reconstruction and cover were chosen, and weren't tested against others. The dopant was relaxed from the lattice's sites. No other form, such as an interstitial, was searched for. For this record DFT relaxed all but the 28 held atoms of the slab's 136 (In₅₆SbP₆₃H₁₆), in a periodic cell of 11.77 by 11.77 Å at 90° (1.39 nm²) that is 35 Å high.", "dft": "Plane-wave PAW DFT in our DFT code, with a cutoff of 510 eV (around which the plane waves fade out), a 2×2 mesh of k-points shifted from Γ by 0.5 and 0.5 of a step, Gaussian smearing of 0.02 eV and a dipole correction. Structures were converged on r²SCAN+rVV10's own forces, to 0.03 eV/Å unless a doubt says otherwise, by our optimiser, in which a learned potential only chooses the next point. Each energy is then a single point with a search for lower electronic states, magnetic ones included. The values in HSE06-D3(BJ), rev-vdW-DF2, RPBE and ωB97M-V are such single points on r²SCAN+rVV10's structures, and not those methods' own minima or saddles. RPBE has no dispersion term, so can put a state that dispersion binds, as it does a large adsorbed molecule, far too high.", "search": "Each slab was relaxed by DFT from the built lattice, with no search for rebuilt forms, so a lower form may exist."}, "known_errors": ["This sort of step missed our check against measurements. Against 6 measured segregation enthalpies on Si(001) and Ge(001), r²SCAN+rVV10 was off by 0.29 eV on average (53% of their mean size), and too low in 4. On the same structures the error was 0.30 eV (53%) in HSE06-D3(BJ), 0.26 eV (47%) in rev-vdW-DF2, 0.28 eV (51%) in RPBE. Of 9 differences over 0.3 eV between those cases, r²SCAN+rVV10 had the right sign in 8, and was off by 0.39 eV (72%) on average. The references are all one laboratory's, from growth that may not have reached equilibrium, and no compound was checked.", "On our structures, mostly of non-metals, VASP's single points repeated 133 of r²SCAN+rVV10's barriers to 0.008 eV on average (1% of their mean size), and 159 reaction energies to 0.012 eV (1%). A finer k-mesh moved such values by under 0.01 eV on average (under 1%), and by 0.17 eV at most.", "Segregation energies can depend more on the k-mesh than that average, where the dopant gives a carrier. A dopant can also give its carrier to the surface's own states, and its energy then needn't have levelled off by the deep reference's layer.", "Energies are electronic ones, extrapolated to no smearing, with no zero-point, thermal or entropy terms and no spin–orbit coupling. They hold for this slab and coverage, and the slab's size wasn't varied for this case."], "values": [{"quantity": "segregation energy to the top atomic layer (a covered site)", "definition": "The neutral slab's energy with the Sb atom there, less that with it in the ninth atomic layer, so it's negative where the shallower site is favoured. There is one Sb atom to 139 Å² of the face, so neither state is the dilute bulk's. Where a layer has several such sites, the lowest counts. In a covered site the Sb atom starts bonded to that site's H.", "eV": {"r²SCAN+rVV10": -0.03, "HSE06-D3(BJ)": 0.03, "rev-vdW-DF2": -0.01, "RPBE": -0.05, "ωB97M-V": -0.02}, "agreement": "The slab's 4 methods with dispersion lie on both sides of zero, and span 0.06 eV."}, {"quantity": "segregation energy to the top atomic layer (a threefold site next to one anion)", "definition": "As for the value before, at this site.", "eV": {"r²SCAN+rVV10": -0.73, "HSE06-D3(BJ)": -0.65, "rev-vdW-DF2": -0.71, "RPBE": -0.74, "ωB97M-V": -0.69}, "agreement": "The slab's 4 methods with dispersion agree on the sign, and span 0.08 eV, or 11% of r²SCAN+rVV10's value. RPBE, without dispersion, has the same sign as r²SCAN+rVV10."}, {"quantity": "segregation energy to the third atomic layer", "definition": "As for the value before, at this site.", "eV": {"r²SCAN+rVV10": -0.51, "HSE06-D3(BJ)": -0.51, "rev-vdW-DF2": -0.45, "RPBE": -0.45, "ωB97M-V": -0.53}, "agreement": "The slab's 4 methods with dispersion agree on the sign, and span 0.08 eV, or 16% of r²SCAN+rVV10's value. RPBE, without dispersion, has the same sign as r²SCAN+rVV10."}, {"quantity": "segregation energy to the fifth atomic layer", "definition": "As for the value before, at this site.", "eV": {"r²SCAN+rVV10": -0.04, "HSE06-D3(BJ)": -0.04, "rev-vdW-DF2": -0.04, "RPBE": -0.04, "ωB97M-V": -0.04}, "agreement": "The slab's 4 methods with dispersion agree on the sign, and span 0.00 eV. RPBE, without dispersion, has the same sign as r²SCAN+rVV10."}, {"quantity": "segregation energy to the seventh atomic layer", "definition": "As for the value before, at this site.", "eV": {"r²SCAN+rVV10": -0.1, "HSE06-D3(BJ)": -0.11, "rev-vdW-DF2": -0.09, "RPBE": -0.08, "ωB97M-V": -0.11}, "agreement": "The slab's 4 methods with dispersion agree on the sign, and span 0.02 eV. RPBE, without dispersion, has the same sign as r²SCAN+rVV10."}], "states": {"about": "All of these are r²SCAN+rVV10's, unless a key names another method. An atom's number is its place in the cell, and a bonded neighbour is any atom within about 1.3 times the sum of the covalent radii, which at a saddle can be a mere contact. Bader's charges are left out where their basins were doubtful, and on a slab with covalent bonds between like atoms, where their signs can mislead. Löwdin's are on another scale, and are too positive by the electrons that their orbitals miss, as their mean shows. A slab's gap and edges are those of the whole thin slab at its k-points, surface states and underside included, so they aren't the material's own. Those points omit Γ, so they can overstate even the slab's gap, and serve only to compare states. The dipole is the whole cell's, and is positive where its positive end is on top.", "each": [{"state": "Sb in the top atomic layer (a covered site)", "formula": "In₅₆SbP₆₃H₁₆", "forms_relaxed_by_dft": 1, "bonded_neighbours_Å": {"Sb4": "H135 1.70, P5 2.54, In12 2.86, In14 2.86"}, "loewdin_charges_e": {"Sb4": 0.36, "mean of all atoms": 0.03}, "gap_eV": {"r²SCAN+rVV10": 1.39, "HSE06-D3(BJ)": 1.8}, "band_edges_from_the_vacuum_eV": {"r²SCAN+rVV10": {"highest_filled": -4.99, "lowest_empty": -3.59}, "HSE06-D3(BJ)": {"highest_filled": -5.21, "lowest_empty": -3.41}}, "dipole_e_Å": -0.22, "positions_Å": "Sb4 6.68 5.19 27.48; P5 4.89 6.98 27.67; In12 5.62 2.94 26.06; In14 8.93 6.24 26.06; H135 6.97 4.89 29.13"}, {"state": "Sb in the top atomic layer (a threefold site next to one anion)", "formula": "In₅₆SbP₆₃H₁₆", "forms_relaxed_by_dft": 1, "bonded_neighbours_Å": {"Sb5": "P4 2.58, In13 2.83, In16 2.83"}, "loewdin_charges_e": {"Sb5": 0.05, "mean of all atoms": 0.03}, "gap_eV": {"r²SCAN+rVV10": 1.45, "HSE06-D3(BJ)": 1.86}, "band_edges_from_the_vacuum_eV": {"r²SCAN+rVV10": {"highest_filled": -4.95, "lowest_empty": -3.5}, "HSE06-D3(BJ)": {"highest_filled": -5.17, "lowest_empty": -3.32}}, "dipole_e_Å": -0.15, "positions_Å": "P4 6.83 5.04 27.27; Sb5 5.07 6.80 27.96; In13 3.18 5.85 26.08; In16 6.02 8.68 26.08"}, {"state": "Sb in the third atomic layer", "formula": "In₅₆SbP₆₃H₁₆", "forms_relaxed_by_dft": 2, "bonded_neighbours_Å": {"Sb18": "In12 2.79, In10 2.79, In28 2.81, In26 2.81"}, "loewdin_charges_e": {"Sb18": -0.01, "mean of all atoms": 0.03}, "gap_eV": {"r²SCAN+rVV10": 1.54, "HSE06-D3(BJ)": 1.95}, "band_edges_from_the_vacuum_eV": {"r²SCAN+rVV10": {"highest_filled": -5.05, "lowest_empty": -3.51}, "HSE06-D3(BJ)": {"highest_filled": -5.28, "lowest_empty": -3.33}}, "dipole_e_Å": -0.2, "positions_Å": "In10 9.26 -0.14 26.24; In12 5.55 3.18 26.24; Sb18 7.40 1.52 24.98; In26 5.86 -0.04 23.23; In28 8.95 3.08 23.23"}, {"state": "Sb in the fifth atomic layer", "formula": "In₅₆SbP₆₃H₁₆", "forms_relaxed_by_dft": 2, "bonded_neighbours_Å": {"Sb37": "In30 2.74, In45 2.75, In48 2.75, In31 2.78"}, "loewdin_charges_e": {"Sb37": -0.02, "mean of all atoms": 0.03}, "gap_eV": {"r²SCAN+rVV10": 1.48, "HSE06-D3(BJ)": 1.89}, "band_edges_from_the_vacuum_eV": {"r²SCAN+rVV10": {"highest_filled": -5.07, "lowest_empty": -3.6}, "HSE06-D3(BJ)": {"highest_filled": -5.31, "lowest_empty": -3.42}}, "dipole_e_Å": -0.21, "positions_Å": "In30 6.06 5.81 23.05; In31 2.86 9.00 23.49; Sb37 4.37 7.49 21.71; In45 2.84 5.88 20.09; In48 5.99 9.02 20.10"}, {"state": "Sb in the seventh atomic layer", "formula": "In₅₆SbP₆₃H₁₆", "forms_relaxed_by_dft": 2, "bonded_neighbours_Å": {"Sb51": "In59 2.76, In62 2.76, In44 2.76, In45 2.76"}, "loewdin_charges_e": {"Sb51": -0.02, "mean of all atoms": 0.03}, "gap_eV": {"r²SCAN+rVV10": 1.53, "HSE06-D3(BJ)": 1.94}, "band_edges_from_the_vacuum_eV": {"r²SCAN+rVV10": {"highest_filled": -5.08, "lowest_empty": -3.55}, "HSE06-D3(BJ)": {"highest_filled": -5.32, "lowest_empty": -3.37}}, "dipole_e_Å": -0.2, "positions_Å": "In44 6.09 2.82 20.34; In45 2.83 6.10 20.34; Sb51 4.46 4.46 18.83; In59 2.89 2.89 17.21; In62 6.04 6.03 17.20"}, {"state": "Sb in the ninth atomic layer", "formula": "In₅₆SbP₆₃H₁₆", "forms_relaxed_by_dft": 2, "bonded_neighbours_Å": {"Sb69": "In63 2.74, In80 2.75, In77 2.75, In62 2.75"}, "loewdin_charges_e": {"Sb69": -0.02, "mean of all atoms": 0.03}, "gap_eV": {"r²SCAN+rVV10": 1.5, "HSE06-D3(BJ)": 1.91}, "band_edges_from_the_vacuum_eV": {"r²SCAN+rVV10": {"highest_filled": -5.08, "lowest_empty": -3.58}, "HSE06-D3(BJ)": {"highest_filled": -5.31, "lowest_empty": -3.4}}, "dipole_e_Å": -0.2, "positions_Å": "In62 6.04 5.82 17.45; In63 2.88 8.99 17.34; Sb69 4.48 7.39 15.81; In77 2.88 5.83 14.21; In80 6.06 8.96 14.21"}]}, "run_times": ["r²SCAN+rVV10 relaxation in our DFT code, with the learned potential PET-MAD choosing the steps, 10 runs (136 atoms): 124 to 413 s each on 16 vCPUs (AMD EPYC, Intel Xeon).", "r²SCAN+rVV10 single point in our DFT code, with a search for lower electronic states, 10 runs (136 atoms): 238 to 698 s each on 16 vCPUs (AMD EPYC, AMD EPYC 9755, Intel Xeon).", "rev-vdW-DF2 single point in our DFT code, with a search for lower electronic states, 6 runs (136 atoms): 143 to 420 s each on 16 vCPUs (AMD EPYC, Intel Xeon).", "RPBE single point in our DFT code, with a search for lower electronic states, 6 runs (136 atoms): 129 to 376 s each on 16 vCPUs (AMD EPYC, Intel Xeon).", "HSE06-D3(BJ) single point in our DFT code, with a search for lower electronic states, 6 runs (136 atoms): 1,073 to 1,829 s each on 32 vCPUs (AMD EPYC 9755, Intel Xeon).", "ωB97M-V single point in our DFT code, with a search for lower electronic states, 6 runs (136 atoms): 3,370 to 7,963 s each on 32 vCPUs (AMD EPYC, AMD EPYC 9755, Intel Xeon)."]}